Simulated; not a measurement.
{"material": "amorphous Si₇₉Al₂₁ oxynitride with 21% N", "nominal_atomic_percent": {"Al": 7.74, "N": 13.26, "O": 49.9, "Si": 29.1}, "how_its_cells_were_made": "The learned potential PET-MAD-S 1.6 cooled 6 melts of about 100 atoms (starting temperature 3900 to 4400 K) at 86 to 96 K/ps, with its pressure corrected to DFT's, to 45% of their starting temperature, and then to 300 K in a few ps. VASP, in r²SCAN+rVV10 without spin, then relaxed each glass's atoms and volume at 0 K. Springs kept the hot anions from pairing. So fast a quench leaves more disorder than a real glass has, and the composition may really crystallise or unmix.", "cell": "Number 2 of 6. One cell's values scatter about the glass's.", "atoms_in_the_cell": {"Al": 7, "N": 13, "O": 49, "Si": 29}, "structure": {"method": "A learned potential's quench, last relaxed in r²SCAN+rVV10 by our DFT code.", "cubic_cell_side_angstrom": 10.55, "positions_angstrom": {"Al": [[4.35, 6.08, 4.48], [4.42, 2.54, 0.09], [1.91, 7.98, 5.33], [8.34, 9.42, 9.9], [7.08, 3.19, 1.63], [9.26, 1.49, 8.25], [10.26, 2.2, 0.84]], "N": [[8.32, 2.93, 0.23], [0.81, 3.86, 0.55], [4.24, 4.28, 4.18], [8.01, 0.45, 9.07], [7.84, 3.01, 8.34], [5.32, 1.7, 4.1], [1.26, 8.29, 1.71], [1.82, 5.18, 8.47], [7.5, 5.28, 6.88], [3.91, 1.74, 1.65], [7.11, 3.85, 3.41], [10.47, 6.27, 1.88], [0.51, 7.34, 9.51]], "O": [[9.43, 5.28, 9.36], [9.72, 3.73, 2.62], [6.36, 10.54, 5.97], [2.86, 10.05, 0.55], [9.87, 9.64, 0.18], [2.51, 2.03, 4.39], [5.53, 7.07, 7.73], [0.41, 0.58, 4.35], [5.65, 3.79, 0.71], [8.78, 10.23, 5.23], [3.61, 4.05, 10.1], [2.62, 10.1, 3.13], [3.83, 7.95, 1.64], [6.28, 7.61, 1.69], [1.66, 4.36, 3.18], [9.29, 1.06, 1.89], [8.34, 7.84, 9.2], [4.83, 6.2, 10.51], [0.09, 1.65, 9.41], [3.25, 7.32, 4.51], [5.37, 4.26, 8.34], [8.96, 2.36, 4.75], [2.43, 9.99, 5.57], [4.13, 1.17, 6.61], [9.5, 8.92, 2.75], [2.21, 6.03, 0.45], [5.28, 10.01, 2.42], [2.7, 1.73, 9.97], [5.64, 1.76, 9.65], [1.81, 2.68, 7.69], [2.07, 4.33, 5.75], [2.04, 0.15, 8.05], [3.18, 7.53, 9.0], [1.7, 7.54, 6.95], [9.69, 6.66, 7.19], [6.09, 2.92, 6.06], [7.46, 8.13, 6.29], [5.3, 8.62, 9.91], [10.27, 4.14, 6.96], [4.25, 9.31, 7.46], [6.57, 1.56, 1.79], [10.09, 1.22, 6.79], [9.2, 5.06, 4.84], [0.51, 7.72, 4.38], [7.03, 8.92, 3.87], [7.03, 5.23, 9.88], [5.85, 6.4, 5.17], [7.65, 9.65, 1.21], [1.14, 1.35, 1.53]], "Si": [[4.59, 8.13, 8.52], [2.06, 4.64, 10.16], [2.56, 1.04, 0.95], [5.21, 1.08, 2.47], [0.1, 7.75, 2.85], [7.24, 1.8, 9.64], [9.28, 10.05, 1.61], [5.04, 7.6, 0.64], [2.59, 3.69, 4.32], [8.26, 4.23, 9.64], [1.99, 0.5, 4.27], [0.93, 7.03, 0.62], [0.47, 4.64, 2.05], [6.59, 9.06, 2.34], [5.4, 4.82, 9.96], [9.69, 1.0, 5.26], [5.47, 1.29, 5.72], [7.41, 9.43, 5.34], [1.8, 6.92, 8.41], [8.74, 3.76, 3.94], [2.69, 9.07, 1.82], [3.21, 10.42, 6.99], [1.6, 1.53, 8.77], [1.36, 4.15, 7.2], [6.66, 3.89, 7.41], [9.21, 5.29, 6.46], [5.69, 3.38, 4.24], [9.55, 6.85, 8.84], [6.59, 6.76, 6.54]]}}, "density": {"method": "The volume that VASP's r²SCAN+rVV10 gave after the learned potential's quench.", "known_error": "It was 4% from the measured density (root mean square) in 45 oxide glasses and dense films.", "g_per_cm3": 2.79}, "thermal_conductivity": {"method": "Calculated by the harmonic theory of Allen and Feldman, in r²SCAN+rVV10 without spin, by our plane-wave PAW DFT code. That relaxed the cell's atoms again at its volume, to 0.003 eV/Å, and found its force constants by perturbation theory, at 500 eV and Γ. They were interpolated to 4×4×4 wavevectors, with the long-ranged forces of the Born charges. A mode's diffusivity sums its couplings to the others by the heat flux, and we gave that sum's delta function a Gaussian's standard deviation of 1.6 meV, which is four spacings of the lower half of the modes. The modes have Bose–Einstein statistics, and the structure is frozen at every temperature. Anharmonicity, the long free paths of sound waves, any electrons' heat and a film's interfaces are left out.", "known_error": "It usually reads low, and it failed its check on films. For about 55 bulk oxide glasses at room temperature, it gave a median 0.8 of the measured value, and 0.65 to 1.1 for eight in ten. About a quarter of those were measured as diffusivities, which we multiplied by our own heat capacities. For 19 oxide and nitride films the median was 0.8 too, but that range was 0.5 to 1.6, and it predicted the changes between one laboratory's films no better than assuming none. In–Zn and In–Ga–Zn oxides read 0.45 to 0.75, and no oxide of Hf or Zr could be checked. Other temperatures are nearly unchecked, and the cold values can be much lower still, as Si₃N₄'s was at 100 K.", "at_300_k_w_per_m_k": 1.1, "along_x_y_and_z_at_300_k_w_per_m_k": [1.1, 1.1, 1.1], "by_temperature_w_per_m_k": {"100 K": 0.469, "150 K": 0.705, "200 K": 0.878, "250 K": 1.01, "300 K": 1.1, "400 K": 1.23, "500 K": 1.31, "600 K": 1.37}}, "dielectric_response": {"method": "Perturbation theory in r²SCAN+rVV10 by our DFT code, on a shifted 2×2×2 mesh, with the ions' part from the harmonic modes at Γ. One soft mode can dominate that part in a cell.", "known_error": "These weren't themselves checked against measurements. In 356 oxide cells both constants were a median 2% above those of a method in VASP, whose static constant erred by about 25% against measured oxides. That one was 1.6 to 1.8 times too high for five of nine films with much La or Zr, and only 0.4 to 0.6 of the four highest measured constants, those of Nb₂O₅, SrTa₂O₆, LaLuO₃ and a bismuth borate.", "electronic_dielectric_constant": 2.79, "static_dielectric_constant": 6.14, "mean_born_charges_e": {"Al": 2.72, "N": -2.07, "O": -1.78, "Si": 3.27}}, "run_times": ["r²SCAN+rVV10 relaxation, perturbation theory with a field and Allen–Feldman sums in our DFT code (98 atoms): 372 s on 16 vCPUs (AMD EPYC)."]}